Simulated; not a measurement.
{"formula": "CdF2", "space_group": "Fm-3m", "property": "relaxed structure and ground state", "method": {"name": "optB86b-vdW", "program": "VASP 6.6.1", "in_general": "The crystal is relaxed with density functional theory in VASP, a plane-wave PAW code, using optB86b-vdW, a nonlocal van der Waals functional, with spin. DFT starts from a learned potential's guess (PET-MAD or PET-OMat) where that lies near the starting structure, and from the starting structure too where the guess goes far. A few collinear magnetic orders are tried wherever a moment survives, and the relaxation keeps the starting symmetry unless such an order lowers it. All this is at 0 K, for perfectly ordered crystals, without zero-point energy, spin–orbit coupling or a Hubbard U. VASP gives the energies, forces and stresses, and our own optimiser moves the atoms and the cell, with the stress corrected for the finite cutoff."}, "structure": {"cell": {"a": 5.418}, "sites": [["Cd", "4a", 0, 0, 0], ["F", "8c", 0.25, 0.25, 0.25]], "relaxed_in": "optB86b-vdW", "starting_structure": "a measured one from the Crystallography Open Database", "before_relaxation": {"space_group": "Fm-3m", "cell": {"a": 5.388}, "sites": [["Cd", "4a", 0, 0, 0], ["F", "8c", 0.25, 0.25, 0.25]]}}, "values": {"volume_Å3_per_atom": 13.25, "density_g_per_cm3": 6.28, "formation_energy_eV_per_atom": -2.29, "band_gap_eV": 2.98, "least_direct_gap_eV": 3.48, "magnetic_order": "none"}, "measured": ["Measured at an unlisted temperature: a = 5.388 Å (Wyckoff, Crystal Structures, volume 1, 1963; COD 9009006). The relaxed volume is 1.7% larger."], "notes_on_the_results": {"notes": ["Relaxed CdF₂: space group Fm-3m, 3 atoms in the primitive cell, 13.25 Å³ per atom, 6.28 g/cm³", "Neighbours: Cd has 8 F at 2.35 Å [CdF₈ cube]. F has 4 Cd at 2.35 Å. The shortest Cd–Cd distance is 3.83 Å.", "Formation energy: −2.290 eV per atom, from hcp Cd (space group P6_3/mmc) and F₂ molecules.", "Magnetism: no moments survive from a start with parallel spins.", "Band gap (optB86b-vdW): 2.98 eV, indirect, from W to Γ. The least direct gap is 3.48 eV, at Γ."]}, "run_times": {"this_calculation": ["VASP, optB86b-vdW single point, 2 runs (3 atoms): 11 s (5×5×5 k-mesh, spin-polarised, light settings) and 12 s (8×8×8 k-mesh) on 16 vCPUs (AMD EPYC).", "The learned potential PET-OMat, finite-difference Hessian to precondition DFT's relaxation (3 atoms): 10 s on 4 vCPUs (AMD EPYC).", "VASP, optB86b-vdW relaxation (3 atoms, 5×5×5 k-mesh, 3 steps): 23 s on 16 vCPUs (AMD EPYC).", "VASP, optB86b-vdW single point with band energies (3 atoms, 6×6×6 k-mesh, bands at 83 k-points): 19 s on 16 vCPUs (AMD EPYC).", "Together these used 18 vCPU-minutes."]}}